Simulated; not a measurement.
{"formula": "BaPd4Zn8", "space_group": "I4/mmm", "property": "orbital make-up of the electronic states", "method": {"name": "r²SCAN, with Löwdin's projections of the states", "program": "our DFT code", "known_error": "In our tests on 61 crystals, our DFT code and VASP agreed within 0.05 eV on a centre and 1 point on a share nine times in ten, but another choice of orbitals often changes a share by 10 to 60% of itself, and typically moves a centre by 0.1 eV, or by 0.3 for an early metal's d and 0.7 for a metal's p."}, "notes": ["Our DFT code projects the states on free atoms' orbitals, made orthogonal by Löwdin's method, and our own script averages over energy, so counts and shares are approximate.", "A shell's centre is the mean energy of the middle 80% of its filled states, over all its element's atoms, and its marks are the means around their 10% and 90% points. Its count includes its share of the bonds, so a formally empty shell has one too.", "In our tests against measurement (in arXiv:1505.05245 and arXiv:2007.11150), r²SCAN put the d states of Zn and Cd 1.6 to 3.2 eV too high.", "Energies are from the Fermi level, and states are counted down to −12 eV, or −17 for Ba 5p and Zn 3d. A shell may have gaps between its marks, so its centre is a mean and needn't be a level. Weight in a distant band can pull a mark far out, and the centre too.", "Densities of states are of both spins, and are converged to about 5%, except beside narrow peaks and in dips. Those at the Fermi level are averaged over about 0.1 eV, so beside a steep edge they take in its tail.", "The empty d shell of Ba is projected on for the shares, and not for the counts.", "The d shell of Ba is wide enough to take in part of the neighbours' states, so its weight at the Fermi level can be too high.", "These states are calculated without spin–orbit coupling, which would split Ba 5p."], "caution": "Some of these results are doubtful; see the notes after them.", "values": {"filled_shells": {"Ba 5p": {"electrons_per_atom": 6.0, "centre_eV": -13.58, "lower_mark_eV": -13.6, "upper_mark_eV": -12.3}, "Pd 4d": {"electrons_per_atom": 9.6, "centre_eV": -3.37, "lower_mark_eV": -5.1, "upper_mark_eV": -2.0}, "Zn 3d": {"electrons_per_atom": 10.0, "centre_eV": -7.58, "lower_mark_eV": -8.0, "upper_mark_eV": -7.1}}, "states_at_the_fermi_level_per_eV_per_atom": 0.39, "mean_states_per_eV_per_atom_in_ranges_from_the_fermi_level": {"−1.5 to 0 eV": 0.31, "−0.3 to 0 eV": 0.37, "0 to 0.3 eV": 0.44, "0 to 1.5 eV": 0.4}, "shares_at_the_fermi_level_percent": {"Ba 5d": 17, "Pd 4d": 14, "Zn 3d": 1, "the rest": 68}, "states_at_the_fermi_level_per_eV_per_atom_of_its_element": {"Ba 5d": 0.88, "Pd 4d": 0.18, "Zn 3d": 0.008}}, "structure": {"cell": {"a": 8.92, "c": 5.453}, "sites": [["Ba", "2a", 0, 0, 0], ["Pd", "8f", 0.25, 0.25, 0.25], ["Zn", "8i", 0.3543, 0, 0], ["Zn", "8j", 0.2627, 0.5, 0]], "relaxed_in": "r²SCAN", "starting_structure": "a guess, made by putting other elements into a known structure and scaling its cell"}, "ground_state": {"method": "r²SCAN", "program": "our DFT code", "energy_above_hull_meV_per_atom": 91, "magnetic_order": "none"}, "notes_on_the_results": {"notes": ["Within 1.5 eV of the Fermi level the density of states, per eV and atom and averaged over about 0.1 eV, is highest (0.49) at +0.80 eV. Within 1.5 eV of the Fermi level it is lowest (0.24) at −0.90 eV.", "The rest of the states lies in shells that aren't named, such as most elements' outer s, or in no orbital, as between the atoms. At the Fermi level it is so large that the named shells are a poor description. Most metals' empty p shells aren't projected on, so their neighbours' counts and shares take in part of that weight."]}, "run_times": {"this_property": ["Our DFT code, r²SCAN single point with density of states, 2 runs (13 atoms, 8×8×8 k-mesh, 14×14×14 k-mesh for the density of states): 51 to 62 s each on 16 vCPUs (Intel Xeon).", "Of these, the runs added for the analysis of the shells (methods run: r²SCAN) used 17 vCPU-minutes.", "Of these, the runs added for the analysis of the Fermi level (methods run: r²SCAN) used 14 vCPU-minutes.", "A calculation may also rest on runs that weren't added for it."]}}